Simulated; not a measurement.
{"material": "amorphous La₂O₃", "defect": "Si in place of La", "method": "These results are calculated by density functional theory, in the hybrid HSE06 unless a key names another functional. The film is modelled by 6 periodic cells, with no surface, which were chosen from 9 for a low energy and a wide gap. First the learned potential PET-MAD-S 1.6 quenched them from the melt at about 400 K/ps, with springs to keep hot anions from pairing. r²SCAN then aged each by keeping whichever of over 100 local disturbances lowered it, and r²SCAN+rVV10 relaxed it to zero stress. Plain r²SCAN then relaxed its atoms once more. Each site is a random La atom of a cell. The film only relaxes about the defect, and isn't melted or annealed with it, so an impurity that was there during growth may be bonded otherwise. Our plane-wave PAW DFT code relaxed each charge at fixed volume and spin, first in r²SCAN (500 eV) from distorted starts and from the neighbouring charges' structures, and then in HSE06 (450 eV) from the best of those, at Γ. Spin–orbit coupling and zero-point motion are left out. Charged cells have Kumagai and Oba's correction, and vertical levels that of Gake et al., both in our own code, with the film's dielectric constants from perturbation theory in r²SCAN, at Γ in one to three of its cells.", "known_error": "In our tests, mostly on vacancies, H and main-group guests in oxides and nitrides, a site's thermodynamic level in HSE06 moved by 0.05 eV in VASP at the same structures (root mean square), by 0.2 in a cell four times as large, and by 0.2 with 60% more starts, which moved a mean of six sites by 0.1. Most hardly moved, and a few by 1 eV or more. Those starts moved HSE06's vertical levels by 0.4 eV, and formation energies in both HSE06 and r²SCAN by 0.2, apart from two sites in Si₃N₄. Where we compared them, HSE06's gaps of such cells lay from about 1.5 eV under measured ones (SiO₂ and AlN) to about 1 over (Nb₂O₅), so whether a level near an edge is in a real film's gap isn't settled.", "check_against_measurements": "In HSE06, eleven vertical levels in amorphous oxides were 0.9 eV from measured absorption, photoemission and detrapping energies (root mean square), which misses our bar of 0.6, though an absorption also has the attraction that these leave out. The error in a change was 1.2 eV, against 2.1 for predicting none. HSE06's thermodynamic levels in two silicate glasses failed against redox potentials in melts: under 80% of pairs were in order, and changes were worse than predicting none. A melt compensates each charge and these cells don't, and the errors follow the defect's charge, by about 1 eV for each unit.", "definitions": "A level is the Fermi level at which two relaxed charges are equal in energy, whatever barrier lies between them. A vertical level keeps the atoms of its first charge, and has no attraction between electron and hole. Each method's edges are its own highest filled and lowest empty levels of the same cell with nothing added. They can be tail states, and they and the film's own traps can lie on the miscoordinated atoms that a fast quench leaves. U is the level at which a charge gains an electron less that at which it loses one. It is given only at sites where every carrier is on or beside the defect, and the spin on the Si changes in both steps with no bond between anions made or broken, so its mean needn't be the difference of the mean levels. A carrier counts as spread if under about half of it lies in a sphere of 15 atoms' volume. So small a cell can't hold a shallow, hydrogen-like state. A state with no unpaired electron is spin-restricted. Each method has its own state of each charge, which is the lowest that it found, except that one with a spread carrier has to be 0.7 eV lower to count, and one with a carrier trapped elsewhere 0.5 eV. Charges that weren't tried can be lower, as the film itself can trap further carriers. A bond is any contact within 0.45 Å of the covalent radii's sum that no third atom bridges at over 80°. Formation energies have the Fermi level at the method's own valence edge, and exchange atoms with Si and double hcp La. They leave out what the glass itself gained, where undoing the defect shows a gain. If the Si held all the change, its formal valence would be the charge plus 3. An atom's spin or share is that in its Voronoi cell.", "charges_tried": ["+1", "0", "−1"], "site": "6 of 6", "place_angstrom": [7.39, 9.09, 0.15], "bonds_of_the_La_that_was_there_in_r2scan": "O at 2.23, O at 2.37, O at 2.47, O at 2.48, O at 2.48, O at 2.55 Å", "the_host_cells_atoms_by_number_of_bonds_in_r2scan": {"La": {"5": 3, "6": 23, "7": 14, "8": 2}, "O": {"3": 3, "4": 44, "5": 16}}, "structure_before_relaxing_made_from_the_r2scan_host": {"lattice_angstrom": [[11.763, 0.133, 0.508], [0.148, 12.619, -0.641], [0.507, -0.644, 12.442]], "positions_angstrom": {"La1": [4.9, 6.65, 0.11], "La2": [3.25, 6.05, 3.95], "La3": [11.26, 0.66, 9.32], "La4": [10.27, 8.8, 2.62], "La5": [2.39, 3.33, 6.77], "La6": [8.41, 4.09, 10.87], "La7": [2.24, -0.14, 11.68], "La8": [8.56, 5.63, 2.0], "La9": [11.44, 1.19, 5.77], "La10": [11.15, 10.33, 11.17], "La11": [10.57, 4.49, 8.13], "La12": [5.77, 4.69, 7.75], "La13": [5.37, 11.52, 13.13], "La14": [9.02, 0.75, 11.76], "La15": [5.88, 3.0, 1.33], "La16": [10.83, 2.67, 1.48], "La17": [8.22, 11.24, 5.18], "La18": [4.63, 0.29, 8.05], "La19": [3.09, 0.0, 4.68], "La20": [10.42, 10.08, 7.62], "La21": [5.29, 2.91, 4.64], "La22": [7.67, 7.21, 9.2], "La23": [2.41, 2.78, 2.23], "La24": [2.46, 9.59, 0.31], "La25": [1.73, 9.49, 4.25], "La26": [8.2, 12.56, 1.99], "La27": [4.46, 2.84, 10.71], "La28": [0.79, 7.15, 7.1], "La29": [11.17, 6.83, 11.3], "La30": [8.42, 7.64, 5.76], "La31": [1.03, 3.37, 10.28], "La32": [7.15, 10.84, 9.11], "La33": [8.69, 2.94, 4.54], "La34": [11.38, 5.59, 4.7], "La35": [5.13, 8.79, 6.54], "La36": [3.19, 6.36, 9.71], "La37": [1.31, 6.09, 0.81], "La38": [11.7, 11.97, 2.15], "La39": [7.97, 1.79, 7.76], "La40": [2.54, 10.24, 7.99], "La41": [5.28, 9.07, 2.79], "O42": [1.47, 4.91, 2.9], "O43": [10.33, 1.34, 3.71], "O44": [7.55, 0.8, 4.77], "O45": [3.27, 7.17, 1.8], "O46": [4.41, 1.22, 3.04], "O47": [1.11, 7.24, 4.57], "O48": [9.79, 9.48, 5.41], "O49": [9.73, 9.42, 0.28], "O50": [0.74, 4.85, 6.16], "O51": [6.69, 0.79, 0.65], "O52": [1.86, 7.25, 11.5], "O53": [3.02, 7.94, 7.86], "O54": [6.02, 2.31, 9.01], "O55": [9.95, 2.95, 6.5], "O56": [3.56, 10.74, 2.41], "O57": [0.97, 1.09, 1.41], "O58": [6.95, 3.37, 6.25], "O59": [11.13, 8.57, 9.47], "O60": [6.77, 7.31, 1.73], "O61": [8.06, 9.31, 7.71], "O62": [3.36, 11.28, 6.01], "O63": [6.32, 3.8, 12.03], "O64": [1.75, 2.03, 4.67], "O65": [10.68, 6.77, 1.2], "O66": [4.11, 1.57, 6.24], "O67": [8.5, 3.43, 0.53], "O68": [10.13, 4.22, 3.13], "O69": [8.18, 4.81, 8.68], "O70": [12.67, 11.51, 9.62], "O71": [6.72, 9.39, 4.86], "O72": [3.74, 2.07, 0.28], "O73": [3.93, 10.87, 11.56], "O74": [0.88, 9.51, 6.49], "O75": [3.46, 4.86, 11.63], "O76": [0.66, 9.4, 2.09], "O77": [10.22, 12.44, 6.68], "O78": [3.91, 8.33, 4.59], "O79": [7.13, 3.88, 3.13], "O80": [4.99, 10.53, 8.24], "O81": [4.28, 4.15, 2.76], "O82": [9.38, 6.87, 3.82], "O83": [7.45, 9.13, 10.51], "O84": [1.0, 11.84, 3.81], "O85": [10.2, 6.61, 6.96], "O86": [9.74, 0.25, 0.97], "O87": [6.65, 10.83, 1.75], "O88": [8.63, 6.46, 11.32], "O89": [9.62, 11.54, 9.63], "O90": [4.85, 8.98, 0.29], "O91": [0.86, 3.81, 0.19], "O92": [3.5, 4.12, 8.79], "O93": [6.42, 6.92, 7.04], "O94": [0.72, 11.12, -0.45], "O95": [9.54, 11.03, 2.99], "O96": [9.22, 2.01, 9.71], "O97": [11.63, 1.48, 11.48], "O98": [3.16, 1.04, 9.76], "O99": [0.98, 5.73, 9.03], "O100": [10.74, 4.51, 10.67], "O101": [6.94, -0.33, 7.74], "O102": [5.66, 6.17, 9.94], "O103": [4.16, 4.63, 5.79], "O104": [12.28, 2.61, 8.56], "Si105": [7.39, 9.09, 0.15]}}, "gap_in_hse06_ev": 4.62, "gap_in_r2scan_ev": 3.64, "levels": [{"charges": "+1/0", "above_valence_edge_in_hse06_ev": 3.87, "below_conduction_edge_in_hse06_ev": 0.76, "above_valence_edge_in_r2scan_ev": 3.08, "notes_on_hse06": ["Here a carrier lies mainly on the film's atoms beyond the defect's first neighbours at charge 0, in a trap that the film has anyway or that the defect made."]}, {"charges": "0/−1", "above_valence_edge_in_hse06_ev": 4.23, "below_conduction_edge_in_hse06_ev": 0.4, "above_valence_edge_in_r2scan_ev": 3.38, "notes_on_hse06": ["Here a carrier lies mainly on the film's atoms beyond the defect's first neighbours at charge 0 and −1, in a trap that the film has anyway or that the defect made."]}], "states_in_hse06": [{"charge": "+1", "unpaired_electrons": 0, "lowest_of_the_charges_tried_at_fermi_levels": "below 3.87 eV", "formation_energy_in_r2scan_ev": -2.09, "correction_included_in_hse06_ev": -0.09, "bonds_of_the_added_Si": "O at 1.62, O at 1.63, O at 1.64, O at 1.68 Å", "unpaired_electrons_tried_in_either_method": [0], "starts": {"HSE06": 2, "r²SCAN": 8}, "largest_force_ev_per_angstrom": 0.025, "relaxed_positions_of_atoms_that_moved_over_0.15_angstrom": {"La1": [5.25, 6.62, 0.06], "La2": [3.42, 6.05, 4.01], "La3": [11.31, 0.82, 9.47], "La4": [10.2, 8.95, 2.61], "La8": [9.0, 5.76, 1.71], "La9": [11.02, 0.91, 5.73], "La10": [10.96, 10.37, 11.13], "La12": [5.77, 4.58, 7.66], "La13": [5.22, 11.89, 13.33], "La14": [8.78, 0.67, 11.78], "La15": [6.04, 3.35, 1.33], "La17": [7.97, 11.18, 5.0], "La19": [2.8, 0.02, 4.82], "La21": [5.15, 2.76, 4.65], "La23": [2.43, 2.95, 2.0], "La26": [8.19, 12.86, 2.11], "La29": [11.4, 6.95, 11.23], "La31": [1.09, 3.54, 10.44], "La32": [7.12, 10.66, 9.15], "La33": [8.73, 3.12, 4.62], "La37": [1.52, 6.29, 0.81], "La39": [8.0, 1.63, 7.73], "La41": [5.4, 9.39, 2.85], "O42": [1.65, 5.08, 2.91], "O43": [10.21, 1.45, 3.46], "O44": [8.33, 0.82, 5.42], "O45": [3.58, 7.55, 1.44], "O46": [3.84, 1.33, 3.18], "O48": [9.63, 9.55, 5.42], "O49": [9.25, 9.33, 0.21], "O54": [5.97, 2.19, 8.82], "O60": [6.76, 5.6, 1.55], "O61": [8.05, 9.13, 7.86], "O63": [6.37, 3.7, 11.64], "O64": [1.34, 1.76, 5.29], "O65": [10.92, 7.07, 1.16], "O71": [6.69, 9.16, 4.88], "O72": [3.84, 2.17, 0.34], "O73": [3.93, 10.84, 11.79], "O77": [10.42, 12.41, 6.97], "O79": [7.04, 2.43, 3.24], "O80": [4.99, 10.36, 8.27], "O82": [9.39, 7.02, 3.7], "O83": [7.78, 9.04, 10.86], "O84": [0.85, 11.72, 3.76], "O85": [10.24, 6.53, 6.8], "O86": [9.65, 0.28, 0.83], "O87": [6.46, 11.49, 2.92], "O88": [8.53, 6.62, 11.54], "O89": [9.47, 11.52, 9.68], "O90": [6.64, 8.7, 0.85], "O91": [0.81, 4.03, 0.36], "O94": [0.57, 11.05, -0.46], "O97": [11.97, 1.56, 11.56], "O98": [3.31, 0.79, 9.8], "O100": [10.79, 4.7, 10.94], "O101": [6.98, -0.52, 7.83], "O102": [5.65, 6.52, 10.12], "O104": [12.28, 2.82, 8.84], "Si105": [7.78, 8.81, -0.3]}}, {"charge": "0", "unpaired_electrons": 1, "carriers": "some trapped elsewhere in the film", "lowest_of_the_charges_tried_at_fermi_levels": "above 3.87 eV and below 4.23 eV", "formation_energy_in_r2scan_ev": 0.99, "bonds_of_the_added_Si": "O at 1.62, O at 1.63, O at 1.64, O at 1.67 Å", "atoms_with_most_spin": [{"atom": "La32", "spin": 0.29, "from_the_added_atom_angstrom": 4.1, "bonds": "O at 2.29, O at 2.31, O at 2.46, O at 2.49, O at 2.67 Å"}, {"atom": "La14", "spin": 0.23, "from_the_added_atom_angstrom": 5.2, "bonds": "O at 2.27, O at 2.34, O at 2.37, O at 2.46, O at 2.47 Å"}], "other_minima": [{"uncorrected_energy_over_this_in_hse06_ev": 0.25, "unpaired_electrons": 1}], "unpaired_electrons_tried_in_either_method": [1], "starts": {"HSE06": 3, "r²SCAN": 19}, "largest_force_ev_per_angstrom": 0.028, "relaxed_positions_of_atoms_that_moved_over_0.15_angstrom": {"La1": [5.25, 6.62, 0.06], "La2": [3.41, 6.05, 4.02], "La3": [11.29, 0.81, 9.51], "La4": [10.21, 8.96, 2.65], "La5": [2.29, 3.24, 6.84], "La6": [8.57, 4.04, 10.91], "La8": [9.03, 5.76, 1.71], "La9": [11.02, 0.91, 5.74], "La10": [10.93, 10.39, 11.15], "La12": [5.76, 4.58, 7.66], "La13": [5.21, 11.92, 13.28], "La14": [8.61, 0.63, 11.72], "La15": [6.06, 3.37, 1.35], "La17": [7.97, 11.17, 4.99], "La19": [2.81, 0.02, 4.81], "La21": [5.15, 2.77, 4.65], "La23": [2.41, 2.95, 2.0], "La24": [2.35, 9.68, 0.38], "La26": [8.2, 12.9, 2.13], "La27": [4.57, 2.71, 10.61], "La29": [11.4, 6.96, 11.24], "La31": [1.14, 3.53, 10.45], "La32": [7.05, 10.65, 9.14], "La33": [8.74, 3.14, 4.64], "La35": [5.05, 8.66, 6.53], "La37": [1.52, 6.28, 0.81], "La39": [7.98, 1.6, 7.75], "La41": [5.4, 9.41, 2.85], "O42": [1.65, 5.08, 2.91], "O43": [10.22, 1.45, 3.45], "O44": [8.34, 0.83, 5.42], "O45": [3.57, 7.55, 1.43], "O46": [3.84, 1.34, 3.17], "O48": [9.65, 9.54, 5.37], "O49": [9.24, 9.33, 0.23], "O51": [6.6, 0.87, 0.94], "O54": [5.94, 2.31, 8.69], "O55": [9.93, 2.91, 6.66], "O60": [6.78, 5.62, 1.55], "O61": [8.14, 9.12, 7.83], "O63": [6.38, 3.7, 11.64], "O64": [1.34, 1.77, 5.27], "O65": [10.93, 7.09, 1.19], "O69": [8.25, 4.96, 8.8], "O71": [6.68, 9.14, 4.87], "O73": [3.92, 10.82, 11.77], "O77": [10.43, 12.42, 6.97], "O79": [7.06, 2.5, 3.28], "O80": [4.94, 10.35, 8.26], "O82": [9.39, 7.0, 3.71], "O83": [7.79, 9.07, 10.88], "O84": [0.85, 11.73, 3.77], "O85": [10.25, 6.5, 6.77], "O86": [9.58, 0.27, 0.79], "O87": [6.48, 11.49, 2.97], "O88": [8.52, 6.64, 11.54], "O90": [6.62, 8.71, 0.85], "O91": [0.77, 4.05, 0.38], "O94": [0.56, 11.05, -0.45], "O95": [9.59, 11.16, 2.91], "O97": [12.05, 1.55, 11.57], "O98": [3.27, 0.83, 9.75], "O100": [10.81, 4.7, 11.02], "O101": [6.95, -0.55, 7.74], "O102": [5.64, 6.55, 10.14], "O104": [12.27, 2.83, 8.85], "Si105": [7.77, 8.82, -0.29]}}, {"charge": "−1", "unpaired_electrons": 2, "carriers": "some trapped elsewhere in the film", "lowest_of_the_charges_tried_at_fermi_levels": "above 4.23 eV", "formation_energy_in_r2scan_ev": 4.37, "correction_included_in_hse06_ev": 0.25, "bonds_of_the_added_Si": "O at 1.62, O at 1.63, O at 1.64, O at 1.67 Å", "atoms_with_most_spin": [{"atom": "La32", "spin": 0.3, "from_the_added_atom_angstrom": 4.1, "bonds": "O at 2.29, O at 2.32, O at 2.46, O at 2.47, O at 2.67 Å"}, {"atom": "La14", "spin": 0.22, "from_the_added_atom_angstrom": 5.2, "bonds": "O at 2.28, O at 2.34, O at 2.37, O at 2.47, O at 2.48 Å"}, {"atom": "La3", "spin": 0.19, "from_the_added_atom_angstrom": 7.0, "bonds": "O at 2.33, O at 2.35, O at 2.39, O at 2.42, O at 2.50, O at 2.87 Å"}, {"atom": "La40", "spin": 0.1, "from_the_added_atom_angstrom": 7.4, "bonds": "O at 2.31, O at 2.33, O at 2.35, O at 2.42, O at 2.53 Å"}], "other_minima": [{"uncorrected_energy_over_this_in_hse06_ev": 0.05, "unpaired_electrons": 2}, {"uncorrected_energy_over_this_in_hse06_ev": 0.75, "unpaired_electrons": 0, "carriers": "on or beside the defect"}], "unpaired_electrons_tried_in_either_method": [0, 2], "starts": {"HSE06": 3, "r²SCAN": 31}, "largest_force_ev_per_angstrom": 0.012, "relaxed_positions_of_atoms_that_moved_over_0.15_angstrom": {"La1": [5.26, 6.66, 0.02], "La2": [3.39, 5.96, 4.15], "La3": [11.36, 0.8, 9.45], "La4": [10.21, 8.95, 2.64], "La5": [2.27, 3.17, 6.81], "La6": [8.58, 4.05, 10.9], "La8": [9.0, 5.75, 1.72], "La9": [11.18, 1.0, 5.77], "La10": [10.93, 10.4, 11.13], "La13": [5.25, 11.92, 13.27], "La14": [8.65, 0.66, 11.7], "La15": [6.02, 3.38, 1.37], "La17": [7.97, 11.2, 4.96], "La19": [2.87, -0.04, 4.82], "La20": [10.33, 10.22, 7.54], "La21": [5.21, 2.71, 4.7], "La26": [8.21, 12.92, 2.11], "La29": [11.4, 6.97, 11.25], "La31": [1.14, 3.53, 10.44], "La32": [7.04, 10.66, 9.12], "La33": [8.77, 3.13, 4.65], "La35": [5.01, 8.73, 6.47], "La37": [1.54, 6.26, 0.81], "La39": [8.04, 1.58, 7.73], "La40": [2.42, 10.32, 7.83], "La41": [5.4, 9.4, 2.82], "O42": [1.66, 5.08, 2.91], "O43": [10.26, 1.45, 3.48], "O44": [8.3, 0.86, 5.38], "O45": [3.58, 7.65, 1.29], "O46": [3.95, 1.26, 3.21], "O48": [9.63, 9.55, 5.34], "O49": [9.25, 9.32, 0.2], "O51": [6.63, 0.91, 0.92], "O54": [5.93, 2.29, 8.73], "O60": [6.74, 5.65, 1.58], "O61": [8.14, 9.14, 7.81], "O62": [3.42, 10.76, 5.75], "O63": [6.39, 3.73, 11.66], "O64": [1.49, 1.98, 4.83], "O65": [10.92, 7.07, 1.19], "O66": [4.05, 1.42, 6.29], "O69": [8.25, 4.98, 8.79], "O71": [6.68, 9.17, 4.85], "O72": [3.82, 2.21, 0.46], "O73": [3.93, 10.83, 11.77], "O77": [10.3, 12.49, 6.92], "O78": [4.0, 8.19, 4.4], "O79": [7.08, 2.53, 3.27], "O81": [4.36, 4.12, 2.96], "O82": [9.37, 7.0, 3.71], "O83": [7.77, 9.08, 10.86], "O84": [0.88, 11.75, 3.77], "O85": [10.24, 6.5, 6.74], "O86": [9.59, 0.3, 0.79], "O87": [6.5, 11.5, 2.9], "O88": [8.5, 6.64, 11.53], "O90": [6.64, 8.73, 0.84], "O91": [0.78, 4.05, 0.37], "O94": [0.55, 11.04, -0.45], "O95": [9.58, 11.15, 2.87], "O97": [12.04, 1.57, 11.54], "O98": [3.3, 0.9, 9.88], "O100": [10.81, 4.72, 10.98], "O101": [6.94, -0.53, 7.74], "O102": [5.63, 6.54, 10.09], "O104": [12.25, 2.88, 8.84], "Si105": [7.77, 8.83, -0.31]}}]}